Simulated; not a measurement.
{"formula": "KAcTiS4", "space_group": "P2_1/m", "property": "orbital make-up of the electronic states", "method": {"name": "r²SCAN+rVV10, with Löwdin's projections of the states", "program": "our DFT code", "known_error": "In our tests on 61 crystals, our DFT code and VASP agreed within 0.05 eV on a centre and 1 point on a share nine times in ten, but another choice of orbitals often changes a share by 10 to 60% of itself, and typically moves a centre by 0.1 eV, or by 0.3 for an early metal's d and 0.7 for a metal's p."}, "notes": ["Our DFT code projects the states on free atoms' orbitals, made orthogonal by Löwdin's method, and our own script averages over energy, so counts and shares are approximate.", "A shell's centre is the mean energy of the middle 80% of its filled states, over all its element's atoms, and its marks are the means around their 10% and 90% points. Its count includes its share of the bonds, so a formally empty shell has one too.", "Energies are from the valence-band top, and states are counted down to −12 eV, or −17 for K 3p, Ac 6d, Ti 3d and S 3p. A shell may have gaps between its marks, so its centre is a mean and needn't be a level. Weight in a distant band can pull a mark far out, and the centre too.", "The shares of the highest filled and the lowest empty state are means over any states that are degenerate with them. Those within 0.3 eV can differ, since a flatter band nearby can outweigh that state.", "The rest of the states lies in shells that aren't named, such as most elements' outer s, or in no orbital, as between the atoms. Most metals' empty p shells aren't projected on, so their neighbours' counts and shares take in part of that weight.", "The d shell of Ac is wide enough to take in part of the neighbours' states, so its weight in the filled states can be too high.", "The f shell of Ac is empty in the free atom, so its count is mixed in from other states, and its weight in the filled states depends much on the projection.", "r²SCAN puts the empty f levels of Ac too low, so their share of the lowest empty states can be too high.", "The values leave out spin–orbit coupling.", "The remaining notes are on the crystal's structure and ground state.", "The gap in r²SCAN+rVV10 is typically 20 to 30% too narrow, by our tests."], "structure": {"cell": {"a": 6.984, "b": 6.686, "c": 8.688, "beta": 107.73}, "sites": [["K", "2e", 0.216, 0.25, 0.4313], ["Ac", "2e", 0.267, 0.25, 0.9442], ["Ti", "2e", 0.7115, 0.25, 0.8018], ["S", "2e", 0.8973, 0.25, 0.0648], ["S", "2e", 0.9141, 0.25, 0.6458], ["S", "4f", 0.5041, 0.0075, 0.235]], "relaxed_in": "r²SCAN+rVV10", "starting_structure": "a calculated one from the Alexandria database"}, "values": {"filled_shells": {"K 3p": {"electrons_per_atom": 6.0, "centre_eV": -12.66, "lower_mark_eV": -12.7, "upper_mark_eV": -12.5}, "Ac 6d": {"electrons_per_atom": 1.8, "centre_eV": null, "lower_mark_eV": null, "upper_mark_eV": -0.9}, "Ac 5f": {"electrons_per_atom": 0.5, "centre_eV": -2.84, "lower_mark_eV": -11.1, "upper_mark_eV": -0.5}, "Ti 3d": {"electrons_per_atom": 2.7, "centre_eV": null, "lower_mark_eV": null, "upper_mark_eV": -1.0}, "S 3p": {"electrons_per_atom": 4.7, "centre_eV": -1.58, "lower_mark_eV": -2.7, "upper_mark_eV": -0.5}}, "shares_within_0.3_eV_of_the_valence_band_top_percent": {"S 3p": 89, "Ti 3d": 3, "Ac 5f": 3, "Ac 6d": 2, "the rest": 3}, "shares_within_0.3_eV_of_the_conduction_band_bottom_percent": {"Ti 3d": 62, "S 3p": 15, "Ac 6d": 13, "Ac 5f": 3, "the rest": 7}, "shares_of_the_highest_filled_state_percent": {"S 3p": 89, "Ti 3d": 3, "Ac 5f": 3, "Ac 6d": 2, "the rest": 2}, "shares_of_the_lowest_empty_state_percent": {"Ti 3d": 64, "Ac 6d": 12, "S 3p": 11, "Ac 5f": 3, "the rest": 10}}, "ground_state": {"method": "r²SCAN+rVV10", "program": "our DFT code", "energy_above_hull_meV_per_atom": 12, "magnetic_order": "none"}, "notes_on_the_results": {"notes": ["Part of Ac 6d lies far down, among the s bands, which pull its lower mark down to −11.3 eV, and can pull its centre too, which comes out at −3.49 eV, so neither is given as a value.", "Part of Ti 3d lies far down, among the s bands, which pull its lower mark down to −6.2 eV, and can pull its centre too, which comes out at −1.85 eV, so neither is given as a value.", "The highest energy at which K 3p holds most of the states is −12.58 eV, and the next band begins 0.50 eV above that."]}, "run_times": {"this_property": ["Our DFT code, r²SCAN+rVV10 single point with density of states (14 atoms, 48 k-points, 567-point k-mesh for the density of states): 57 s on 16 vCPUs (Intel Xeon)."]}}